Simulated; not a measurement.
{"formula": "LaCoCuGe2", "space_group": "I-4m2", "property": "magnetic ground state among collinear orders", "method": {"name": "r²SCAN", "program": "dft", "known_error": "On metals of V to Ni other than oxides and halides in our tests, it told rightly whether a magnet has a net moment or is an antiferromagnet in 82 of 96, made strong magnets' net moments 14% too large on average, and gave moments to 13 of 22 that have no magnetic order. Its competing phases and elements may have used any of our builds. Put on one zero, their energies agreed within 0.13 meV per atom in nine of ten, but about one magnetic run in fifty ended in another state."}, "notes": ["The moments are spins alone, and a site's is that within a sphere whose radius is about 0.4 of its atom's shortest bond.", "Moments that are too large can reverse the polarisation's sign, as they do in iron.", "r²SCAN puts the magnetic metals Cr, Fe and Co too low in energy beside many of their compounds, so one that has been made can seem unstable, most of all where that element is among its competing phases.", "In our tests r²SCAN made most magnetic metals' net moments too large, a few by over half. A weak moment can be several times too large, and even a large one may not be real."], "caution": "Some of these results are doubtful; see the notes after them.", "values": {"magnetic_order": "ferromagnetic", "kind_of_order_is_decided_in_this_method": false, "net_moment_μB_per_formula_unit": 1.76, "magnetisation_T": 0.23, "site_moments_μB": {"Co": 1.66, "Cu": 0.06}, "spin_polarisation_at_fermi_level_percent": -1, "list_of_orders": [{"order": "parallel spins", "energy_meV_per_magnetic_atom": 0}, {"order": "spins opposed in none of the Co–Co pairs at 4.19 Å and half at 5.91 Å", "energy_meV_per_magnetic_atom": 6.0}, {"order": "spins opposed in all of the Co–Co pairs at 4.19 Å and half at 5.91 Å", "energy_meV_per_magnetic_atom": 10.3}, {"order": "spins opposed in none of the Co–Co pairs at 4.19 Å and all at 5.91 Å", "energy_meV_per_magnetic_atom": 22}]}, "structure": {"cell": {"a": 4.187, "c": 10.221}, "sites": [["La", "2a", 0, 0, 0], ["Co", "2c", 0, 0.5, 0.25], ["Cu", "2d", 0, 0.5, 0.75], ["Ge", "4e", 0, 0, 0.3722]], "relaxed_in": "r²SCAN", "starting_structure": "a calculated one from the Alexandria database"}, "ground_state": {"method": "r²SCAN", "program": "dft", "energy_above_hull_meV_per_atom": 20}, "notes_on_the_results": {"notes": ["By their coarse meshes of k-points, the list's energies can be several meV off.", "The polarisation is averaged over about 0.1 eV, and is negative since it favours the minority spin.", "The magnetic order is undecided, since the lowest states are too close to rank with confidence. One of them has opposed spins and no net moment, and the values are for another.", "This is the lowest state found from six collinear starts. The list's distances and energies, per Co, are from rougher runs with fewer k-points, on the structure relaxed from parallel spins. With the two compared states relaxed and with the full k-points, the best other state of short period (spins opposed in all of the pairs at 4.19 Å and half at 5.91 Å) lies 8.3 meV per Co higher. An order that turns over less often, as with two layers up and two down, or unevenly, as with one spin in four, lies closer to parallel spins, at +3.9 meV per Co with the full k-points, but isn't counted as the best other state. The list leaves out further states, from +36 up."]}}